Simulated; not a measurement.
{"formula": "K2Mo2O7", "space_group": "P-1", "property": "surface energy and band edges", "of": {"face": "(1 0 0)", "termination": "O, with O at 0.42 Å and O at 0.60 Å beneath it as cut"}, "method": {"name": "r²SCAN on a slab, with HSE06 for the band edges that are marked so", "program": "dft", "known_error": "In our tests on ten faces, ionisation energies were on average 0.4 eV off in HSE06 and 0.8 in r²SCAN, and up to 1.1 and 1.7 too low (MgO), and seven faces' affinities 0.3 and 0.4 eV off on average, and up to 0.9 and 1.2; the surface energy is untested."}, "notes": ["The cut breaks 11.1 K–O (2.93 to 3.10 Å) and 7.4 Mo–O (2.22 to 2.27 Å) bonds per nm², for the two new faces together.", "The slab is bare and stoichiometric. A learned potential (PET-OMat) chose its cut and starting positions, from which r²SCAN relaxed it, with its middle held. A reconstruction may have been missed.", "The remaining notes are on the crystal's structure and ground state.", "In a wide-gap oxide of Ti, V, Nb, Ta, Mo or W, the gap in r²SCAN is typically 0 to 15% below the measured edge of absorption, by our tests."], "values": {"surface_energy_J_per_m2": 0.32, "ionisation_energy_eV": 7.54, "electron_affinity_eV": 3.73, "ionisation_energy_hse06_eV": 8.3, "electron_affinity_hse06_eV": 3.43, "gap_at_face_eV": 3.81, "tensile_surface_stress_averaged_over_directions_N_per_m": 0.1, "outer_atoms_move_out_from_slab_middle_A": {"O": 0.13}}, "structure": {"cell": {"a": 6.979, "b": 7.244, "c": 7.56, "alpha": 82.08, "beta": 68.34, "gamma": 85.66}, "sites": [["K", "2i", 0.1943, 0.3374, 0.3445], ["K", "2i", 0.2612, 0.8805, 0.0641], ["Mo", "2i", 0.2531, 0.4121, 0.8074], ["Mo", "2i", 0.3269, 0.8497, 0.5535], ["O", "2i", 0.0109, 0.5901, 0.1492], ["O", "2i", 0.1183, 0.9608, 0.7107], ["O", "2i", 0.2136, 0.708, 0.4531], ["O", "2i", 0.3232, 0.2703, 0.9814], ["O", "2i", 0.3511, 0.6494, 0.7665], ["O", "2i", 0.3789, 0.3142, 0.593], ["O", "2i", 0.4431, 0.0312, 0.3579]], "relaxed_in": "r²SCAN", "starting_structure": "a measured one from the Crystallography Open Database", "slab": {"atoms": 66, "thickness_A": 19.5, "surface_cell": {"a": 7.24, "b": 7.56, "gamma": 82.1}}}, "ground_state": {"method": "r²SCAN", "program": "dft", "energy_above_hull_meV_per_atom": 0, "magnetic_order": "none"}, "notes_on_the_results": {"notes": ["Another cut of this face gives 0.32 J/m²."]}, "run_times": {"this_property": ["The learned potential PET-OMat, first guess at the structure, which DFT may not use (22 atoms): 11 s on 4 vCPUs (Intel Xeon).", "The learned potential PET-OMat, screening and relaxations of candidate slabs, 3 runs (at most 128 atoms): from 2.3 min (1 face) to 11 min (15 faces) on 16 vCPUs (Intel Xeon), summing to 16 min.", "r²SCAN relaxation in a fixed cell, 10 runs (9 k-points, cell with vacuum): from 35 s (44 atoms, 9 steps) to 1.8 min (66 atoms, 12 steps) on 16 vCPUs (Intel Xeon), summing to 12 min.", "r²SCAN single point, 13 runs (cell with vacuum): from 13 s (44 atoms, 4 k-points) to 45 s (66 atoms, 9 k-points) on 16 vCPUs, summing to 5.5 min.", "r²SCAN single point, 4 runs: from 16 s (22 atoms, 36 k-points) to 35 s (44 atoms, 4 k-points, cell with vacuum) on 4 vCPUs (Intel Xeon), summing to 1.9 min.", "r²SCAN single point with band energies, 5 runs (66 atoms, 9 k-points, bands at 20 k-points, cell with vacuum): 59 s to 2.1 min each on 16 vCPUs (Intel Xeon), summing to 7.9 min.", "r²SCAN single point with band energies, 2 runs (22 atoms, bands at 1 k-point): 15 s (18 k-points) and 18 s (3×3×3 k-mesh) on 4 vCPUs (Intel Xeon).", "HSE06 single point with band energies (22 atoms, 18 k-points, bands at 3 k-points): 49 s on 16 vCPUs (Intel Xeon).", "HSE06 single point, 4 runs (44 atoms, 4 k-points, cell with vacuum): 63 to 94 s each on 16 vCPUs (Intel Xeon), summing to 5.3 min.", "Together these used 13 vCPU-hours.", "These runs were for 5 cuts of its faces together."]}}